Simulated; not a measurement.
{"formula": "Ca2Sb", "space_group": "I4/mmm", "property": "dielectric response", "method": {"name": "r²SCAN perturbation theory for the field, and r²SCAN+rVV10 finite displacements for the vibrations, at 0 K", "program": "dft", "known_error": "In our tests against measurements, in r²SCAN, electronic permittivities were typically 5% off (81 crystals)."}, "notes": ["The remaining notes are on the crystal's structure and ground state.", "The ground state's two gaps alone don't show whether spin–orbit coupling has inverted the bands."], "caution": "Some of these results are doubtful; see the notes after them.", "structure": {"cell": {"a": 4.74, "c": 16.645}, "sites": [["Ca", "4c", 0, 0.5, 0], ["Ca", "4e", 0, 0, 0.1752], ["Sb", "4e", 0, 0, 0.3644]], "relaxed_in": "r²SCAN+rVV10", "starting_structure": "a calculated one from the Materials Project"}, "values": {"static_permittivity": null, "electronic_permittivity": null, "ionic_permittivity": null, "refractive_index": null, "principal_refractive_indices": null, "birefringence": null, "reflectance_below_the_gap": null, "electronic_polarisability_Å3_per_formula_unit": null, "static_permittivity_tensor": null, "electronic_permittivity_tensor": null, "born_charges_e": null, "infrared_active_frequencies_cm-1": null, "permittivity_that_each_adds": null, "other_optical_frequencies_cm-1": null, "highest_polar_longitudinal_frequency_cm-1": null}, "ground_state": {"method": "r²SCAN+rVV10", "program": "dft", "energy_above_hull_meV_per_atom": 0, "magnetic_order": "none"}, "notes_on_the_results": {"notes": ["The numbers that follow are only as calculated, and are too unsure to count as results. In r²SCAN+rVV10 the gap is only 0.08 eV, which is too small for us to rely on the response to a field.", "Electronic permittivity ε∞, with the ions held: 11.84 in the plane of a and b and 12.80 along c, with a mean of 12.16. Well below the gap and above the vibrations, the mean gives a refractive index of 3.487, and the birefringence is 0.136, with the higher index for a field along c. The least direct gap is only 0.19 eV in r²SCAN, whose gaps are usually too narrow, so the electronic permittivity and the figures that follow from it may be too large. In our tests r²SCAN's ε∞ was 7% above measurement in GaAs, but 29% in Cu₂O, whose band edge has d states.", "Born charges in e, as means over directions: Ca1 +1.05 (principal values 0.00, +0.76 and +2.39), Ca2 +2.33 (principal values +2.13, +2.13 and +2.72), Sb −3.38.", "Static permittivity, with the ions free and the cell held: 20.9 in the plane of a and b and 18.4 along c, with a mean of 20.1. Of the 7.92 that the ions add to the mean permittivity, 4.67 comes from the vibration at 112 cm⁻¹ (kinetic energy 77% Ca and 23% Sb), 1.64 from that at 163 cm⁻¹ (60% Ca and 40% Sb) and 1.05 from that at 137 cm⁻¹ (84% Ca and 16% Sb). The polar vibrations' mean frequency, weighted by what each adds and taken over inverse squares, is 126 cm⁻¹.", "Optical vibrations at Γ, without the longitudinal shift, in cm⁻¹: 76 (×2), 112* (×2), 123, 129, 131 (×2), 137* (×2), 163*, 179, 204*, 230* (×2). Those marked * are infrared-active. The lowest optical vibration's kinetic energy is 91% Sb, and the highest one's 100% Ca. With the field that a long polar wave brings, the highest frequency in any direction is 237 cm⁻¹.", "Spin–orbit coupling may invert the bands, and these values, which leave it out, could then be far off.", "The remaining notes are on the crystal's structure and ground state.", "In r²SCAN+rVV10, a gap as narrow as this crystal's is often half the real one, or less."]}, "run_times": {"this_property": ["r²SCAN+rVV10 finite-difference Γ-point phonons with their ground state (6 atoms, 243 k-points): 32 s on 16 vCPUs (AMD EPYC).", "r²SCAN DFPT permittivity and Born charges with their ground state (6 atoms, 243 k-points, 243-point k-mesh for the density and further k-points of its own for the field's response): 30 s on 16 vCPUs (AMD EPYC).", "Together these used 17 vCPU-minutes."]}}